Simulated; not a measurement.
{"formula": "Ba2B10O17", "space_group": "P-1", "property": "orbital make-up of the electronic states", "method": {"name": "r²SCAN, with Löwdin's projections of the states", "program": "our DFT code", "known_error": "In our tests on 61 crystals, our DFT code and VASP agreed within 0.05 eV on a centre and 1 point on a share nine times in ten, but another choice of orbitals often changes a share by 10 to 60% of itself, and typically moves a centre by 0.1 eV, or by 0.3 for an early metal's d and 0.7 for a metal's p."}, "notes": ["Our DFT code projects the states on free atoms' orbitals, made orthogonal by Löwdin's method, and our own script averages over energy, so counts and shares are approximate.", "A shell's centre is the mean energy of the middle 80% of its filled states, over all its element's atoms, and its marks are the means around their 10% and 90% points. Its count includes its share of the bonds, so a formally empty shell has one too.", "What a shell has below the lowest energy that is counted, as in the 2s bands of N, O and F, is left out, so its count can be short.", "Energies are from the valence-band top, and states are counted down to −12 eV, or −17 for Ba 5p. A shell may have gaps between its marks, so its centre is a mean and needn't be a level. Weight in a distant band can pull a mark far out, and the centre too.", "The shares of the highest filled and the lowest empty state are means over any states that are degenerate with them. Those within 0.3 eV can differ, since a flatter band nearby can outweigh that state.", "The rest of the states lies in shells that aren't named, such as most elements' outer s, or in no orbital, as between the atoms. At the lowest empty state it is so large that the named shells are a poor description. Most metals' empty p shells aren't projected on, so their neighbours' counts and shares take in part of that weight.", "The empty d shell of Ba is projected on for the shares, and not for the counts.", "The d shell of Ba is wide enough to take in part of the neighbours' states, so its weight in the filled states can be too high.", "These states are calculated without spin–orbit coupling, which would split Ba 5p.", "The remaining notes are on the crystal's structure and ground state.", "The gap in r²SCAN is typically 20 to 30% too narrow, by our tests."], "structure": {"cell": {"a": 6.732, "b": 9.926, "c": 10.116, "alpha": 76.09, "beta": 82.74, "gamma": 72.88}, "sites": [["Ba", "2i", 0.2279, 0.4775, 0.2097], ["Ba", "2i", 0.2477, 0.0219, 0.278], ["B", "2i", 0.0142, 0.7686, 0.4742], ["B", "2i", 0.1356, 0.2497, 0.9798], ["B", "2i", 0.2164, 0.7069, 0.8839], ["B", "2i", 0.2365, 0.5045, 0.5308], ["B", "2i", 0.247, 0.1071, 0.6979], ["B", "2i", 0.2698, 0.9905, 0.9532], ["B", "2i", 0.2727, 0.7991, 0.6299], ["B", "2i", 0.3008, 0.3894, 0.7828], ["B", "2i", 0.3577, 0.2436, 0.4765], ["B", "2i", 0.5038, 0.729, 0.0108], ["O", "2i", 0.0509, 0.1337, 0.6602], ["O", "2i", 0.0706, 0.6654, 0.9774], ["O", "2i", 0.1343, 0.0976, 0.0087], ["O", "2i", 0.121, 0.6242, 0.4482], ["O", "2i", 0.1603, 0.3117, 0.8327], ["O", "2i", 0.1564, 0.7767, 0.7538], ["O", "2i", 0.1668, 0.2311, 0.4301], ["O", "2i", 0.1674, 0.8293, 0.5153], ["O", "2i", 0.2491, 0.498, 0.6675], ["O", "2i", 0.2949, 0.2629, 0.0552], ["O", "2i", 0.3216, 0.0087, 0.8155], ["O", "2i", 0.3642, 0.8659, 0.0396], ["O", "2i", 0.3462, 0.3953, 0.4693], ["O", "2i", 0.3976, 0.1577, 0.6145], ["O", "2i", 0.4157, 0.6702, 0.9194], ["O", "2i", 0.4742, 0.8022, 0.6258], ["O", "2i", 0.469, 0.374, 0.8519]], "relaxed_in": "r²SCAN", "starting_structure": "a measured one from the Crystallography Open Database"}, "values": {"filled_shells": {"Ba 5p": {"electrons_per_atom": 5.9, "centre_eV": -10.17, "lower_mark_eV": -10.3, "upper_mark_eV": -8.8}, "B 2p": {"electrons_per_atom": 1.1, "centre_eV": -5.35, "lower_mark_eV": -8.0, "upper_mark_eV": -2.4}, "O 2p": {"electrons_per_atom": 5.0, "centre_eV": -3.17, "lower_mark_eV": -7.7, "upper_mark_eV": -0.7}}, "shares_within_0.3_eV_of_the_valence_band_top_percent": {"O 2p": 96, "Ba 5d": 1, "B 2p": 1, "the rest": 2}, "shares_within_0.3_eV_of_the_conduction_band_bottom_percent": {"B 2p": 57, "Ba 5d": 15, "O 2p": 13, "the rest": 15}, "shares_of_the_highest_filled_state_percent": {"O 2p": 97, "Ba 5d": 1, "B 2p": 1, "the rest": 2}, "shares_of_the_lowest_empty_state_percent": {"Ba 5d": 8, "B 2p": 4, "O 2p": 1, "the rest": 87}}, "ground_state": {"method": "r²SCAN", "program": "our DFT code", "energy_above_hull_meV_per_atom": 0, "magnetic_order": "none"}, "notes_on_the_results": {"notes": ["The highest energy at which Ba 5p holds most of the states is −10.04 eV, and the next band begins 0.65 eV above that."]}, "run_times": {"this_property": ["Our DFT code, r²SCAN single point with density of states, 2 runs (58 atoms, 36 k-points, 324-point k-mesh for the density of states): 3.5 min each on 16 vCPUs (AMD EPYC).", "Of these, the runs added for the analysis of the shells (methods run: r²SCAN) used 56 vCPU-minutes.", "Of these, the runs added for the analysis of the band edges (methods run: r²SCAN) used 56 vCPU-minutes.", "A calculation may also rest on runs that weren't added for it."]}}